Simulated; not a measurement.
{"title": "Si₂H₆(g) → Si₂H₅* + H*, at the two atoms of the upper terrace's last dimer (bare Si and bare Si) on Si(001)-2×1 with rebonded SB steps", "sort": "dissociative adsorption", "process": "epitaxy on Si from the vapour, or its doping, pretreatment or contamination", "equation": "Si₂H₆(g) → Si₂H₅* + H*", "surface": "Si(001)-2×1 with rebonded SB steps: a strip of the top layer, three dimers long, that repeats every eight surface spacings. The steps cross its dimer rows, and the lower terrace's first atoms are bonded to their edges. It is clean. The site is the two atoms of the upper terrace's last dimer (Si and Si), which are bare. In the equation, * marks a group on the surface.", "molecules": ["disilane"], "series": [{"series": "dissociative adsorption, as the site changes (reaction: Si₂H₆(g) → Si₂H₅* + H*; crystal: Si; face: (001)-2×1 with rebonded SB steps; cover of the other sites: none)", "what_changes": "the site", "here": "at the two atoms of the upper terrace's last dimer (bare Si and bare Si)"}, {"series": "dissociative adsorption, as the reaction changes (crystal: Si; face: (001)-2×1 with rebonded SB steps; cover of the other sites: none; at the two atoms of the upper terrace's last dimer (bare Si and bare Si))", "what_changes": "the reaction", "here": "Si₂H₆(g) → Si₂H₅* + H*"}, {"series": "dissociative adsorption, as the cover of the other sites changes (reaction: Si₂H₆(g) → Si₂H₅* + H*; crystal: Si; face: (001)-2×1 with rebonded SB steps; at the two atoms of the upper terrace's last dimer (bare Si and bare Si))", "what_changes": "the cover of the other sites", "here": "none"}], "method": {"slab": "The slab has 7 atomic layers, and was built at the bulk's r²SCAN+rVV10 lattice constants. Its lowest two layers are held, as is the underside's ending of H. The top's reconstruction and cover were chosen, and weren't tested against others. For this record DFT relaxed all but the 128 held atoms of the slab's 268 (Si₂₀₄H₆₄), in a periodic cell of 15.37 by 30.75 Å at 90° (4.73 nm²) that is 27.5 Å high.", "dft": "Plane-wave PAW DFT in our DFT code, with a cutoff of 510 eV (around which the plane waves fade out), the single k-point (0.25, 0.25), Gaussian smearing of 0.02 eV and a dipole correction. Each gas is one molecule in a box, at the same cutoff. Structures were converged on r²SCAN+rVV10's own forces, to 0.03 eV/Å unless a doubt says otherwise, by our optimiser, in which a learned potential only chooses the next point. Each energy is then a single point with a search for lower electronic states, magnetic ones included. The values in HSE06-D3(BJ), rev-vdW-DF2 and RPBE are such single points on r²SCAN+rVV10's structures, and not those methods' own minima or saddles. RPBE has no dispersion term, so can put a state that dispersion binds, as it does a large adsorbed molecule, far too high.", "search": "Paths were searched with the potential PET-MAD (PET-MAD-S 1.6, learned from r²SCAN without spin), with D3(BJ) added. From 2 choices of reacting atoms it relaxed 224 poses with the bonds half made, tried to climb from 42 of them to saddles, and drove the bonds from 20 other starts, and found 14 paths, repeats included. Some of those tries were on this slab with its other bare atoms of group IV capped by H, since the potential can let them catch the fragments. A saddle from there was only a first guess on the bare slab. 3 of the lowest paths were then tried in DFT. The record gives one that runs downhill from the gas if there is one, and otherwise the lowest, preferring those without side reactions. Each saddle has a negative curvature in DFT, and was followed down on both sides. A lower path, or another reaction altogether, may exist. Any barrier between the gas and the path's start wasn't searched for in DFT.", "zero_point_terms": "They are harmonic, from the vibrations of 15 atoms at and around the reacting bonds, with all the others held. Each is for r²SCAN+rVV10's own states, and needn't suit a method whose value is between others. ", "warnings": "The optimiser's points go through the program's interface for dynamics, which can warn of a trajectory's energy whenever the search jumps to an unrelated structure. A real change of electronic state at a given structure shows against its single point, and is then listed as a doubt."}, "known_errors": ["This sort of step missed our check against measurements. Against 3 measured activation energies of hydrides' and HCl's sticking on Si(001) and Ge(001), with zero-point terms added and the lowest of our mechanisms for each, r²SCAN+rVV10 was off by 0.33 eV on average (98% of their mean size), and too low in each. On the same structures the error was 0.26 eV (77%) in HSE06-D3(BJ), 0.21 eV (62%) in rev-vdW-DF2, 0.19 eV (57%) in RPBE. An apparent activation energy of sticking is only a rough measure of the saddle's energy from the gas.", "In 94 random steps of this kind, a second search with two to four times the tries found a path more than 0.1 eV lower, or one with no barrier, in 6, where barriers averaged 1.0 eV. Six slower ones hadn't ended, and neither search can find a mechanism that wasn't among its routes.", "On our structures, mostly of non-metals, VASP's single points repeated 133 of r²SCAN+rVV10's barriers to 0.008 eV on average (1% of their mean size), and 159 reaction energies to 0.012 eV (1%). A finer k-mesh moved such values by under 0.01 eV on average (under 1%), and by 0.17 eV at most.", "Energies are electronic ones, extrapolated to no smearing, with no zero-point, thermal or entropy terms and no spin–orbit coupling. They hold for this slab and coverage, and the slab's size wasn't varied for this case."], "doubts": ["Some of these results are doubtful; see the notes after them."], "reacting_bonds": {"site_and_mechanism": "Si₂H₅ goes to a surface Si atom and H to the other", "bonds_to_form": ["Si270–Si3", "H271–Si4"], "bonds_to_break": ["Si270–H271"]}, "outcome": "One saddle was found on the path.", "values": [{"quantity": "barrier", "definition": "The energy of the saddle less that of the adsorbed complex. The path itself starts 0.25 eV above the latter, and no barrier between those two was calculated.", "eV": {"r²SCAN+rVV10": 0.34, "HSE06-D3(BJ)": 0.34, "rev-vdW-DF2": 0.37, "RPBE": 0.12}, "agreement": "The slab's 3 methods with dispersion span 0.03 eV, or 9% of r²SCAN+rVV10's value.", "zero_point_term_to_add_eV": {"r²SCAN+rVV10": 0.01}}, {"quantity": "saddle's energy from the gas", "definition": "The energy of the saddle less that of the reactants apart. It's negative where the saddle lies below the gas's level.", "eV": {"r²SCAN+rVV10": -0.29, "HSE06-D3(BJ)": -0.49, "rev-vdW-DF2": -0.23, "RPBE": 0.21}, "agreement": "The slab's 3 methods with dispersion agree on the sign, and span 0.26 eV, or 90% of r²SCAN+rVV10's value. RPBE, without dispersion, has the opposite sign to r²SCAN+rVV10.", "zero_point_term_to_add_eV": {"r²SCAN+rVV10": 0.02}}, {"quantity": "reverse barrier", "definition": "The energy of the saddle less that of the path's end.", "eV": {"r²SCAN+rVV10": 2.05, "HSE06-D3(BJ)": 2.06, "rev-vdW-DF2": 1.92, "RPBE": 1.8}, "agreement": "The slab's 3 methods with dispersion span 0.14 eV, or 7% of r²SCAN+rVV10's value.", "zero_point_term_to_add_eV": {"r²SCAN+rVV10": -0.03}}, {"quantity": "largest rise", "definition": "Each method's own largest rise from one state to a later one, between the reactants and the products, among the states that it calculated. In r²SCAN+rVV10 it's from the adsorbed complex to the saddle.", "eV": {"r²SCAN+rVV10": 0.34, "HSE06-D3(BJ)": 0.34, "rev-vdW-DF2": 0.37, "RPBE": 0.21}, "agreement": "The slab's 3 methods with dispersion span 0.03 eV, or 9% of r²SCAN+rVV10's value.", "zero_point_term_to_add_eV": {"r²SCAN+rVV10": 0.01}}, {"quantity": "adsorption energy", "definition": "The energy of the adsorbed complex less that of the reactants apart. It's negative where the gas binds, before it reacts. Only places near the reacting sites were searched.", "eV": {"r²SCAN+rVV10": -0.63, "HSE06-D3(BJ)": -0.83, "rev-vdW-DF2": -0.6, "RPBE": 0.08}, "agreement": "The slab's 3 methods with dispersion agree on the sign, and span 0.23 eV, or 37% of r²SCAN+rVV10's value. RPBE, without dispersion, has the opposite sign to r²SCAN+rVV10.", "zero_point_term_to_add_eV": {"r²SCAN+rVV10": 0.01}}, {"quantity": "reaction energy", "definition": "The energy of the path's end less that of the reactants apart. It's negative where the step releases energy. The product is the minimum in which this path ends, and may not be the lowest.", "eV": {"r²SCAN+rVV10": -2.34, "HSE06-D3(BJ)": -2.55, "rev-vdW-DF2": -2.15, "RPBE": -1.6}, "agreement": "The slab's 3 methods with dispersion agree on the sign, and span 0.40 eV, or 17% of r²SCAN+rVV10's value. RPBE, without dispersion, has the same sign as r²SCAN+rVV10.", "zero_point_term_to_add_eV": {"r²SCAN+rVV10": 0.05}}], "rate_constants": {"about": "log₁₀ of rates in s⁻¹ over one saddle at one site, by harmonic transition-state theory. Each takes its method's energies, and r²SCAN+rVV10's quantum vibrations of the atoms that the zero-point terms cover, with those under 50 cm⁻¹ raised to that. The spread is that of the methods with dispersion. It isn't the whole error, since tunnelling, other paths, anharmonic motion and the other atoms' entropy are left out. None is given where a barrier is too low for the theory, or from a molecule that the method binds by under 3kT. They haven't been checked against measurements, and aren't rates of growth or etching.", "tables": [{"of": "From the gas over the saddle. It's for a free site and an ideal gas at 1 Torr, and holds while adsorbed molecules mostly desorb again. None is given where they would mostly fill the site.", "rates": [{"celsius": 400, "log10_per_second": {"r²SCAN+rVV10": 3.2, "HSE06-D3(BJ)": 4.6, "rev-vdW-DF2": 2.7, "RPBE": -0.6}, "spread_in_decades": 1.9}, {"celsius": 600, "log10_per_second": {"r²SCAN+rVV10": 2.8, "HSE06-D3(BJ)": 4.0, "rev-vdW-DF2": 2.5, "RPBE": 0.0}, "spread_in_decades": 1.5}, {"celsius": 800, "log10_per_second": {"r²SCAN+rVV10": 2.7, "HSE06-D3(BJ)": 3.6, "rev-vdW-DF2": 2.4, "RPBE": 0.3}, "spread_in_decades": 1.2}, {"celsius": 1000, "log10_per_second": {"r²SCAN+rVV10": 2.6, "HSE06-D3(BJ)": 3.4, "rev-vdW-DF2": 2.3, "RPBE": 0.6}, "spread_in_decades": 1.1}]}, {"of": "From the adsorbed complex over the saddle. The molecule can desorb instead, so this doesn't rank gases by how readily they react. ", "rates": [{"celsius": 400, "log10_per_second": {"r²SCAN+rVV10": 9.2, "HSE06-D3(BJ)": 9.2, "rev-vdW-DF2": 9.0, "RPBE": null}, "spread_in_decades": 0.2}, {"celsius": 600, "log10_per_second": {"r²SCAN+rVV10": 9.8, "HSE06-D3(BJ)": 9.8, "rev-vdW-DF2": 9.6, "RPBE": null}, "spread_in_decades": 0.2}, {"celsius": 800, "log10_per_second": {"r²SCAN+rVV10": 10.1, "HSE06-D3(BJ)": 10.1, "rev-vdW-DF2": 10.0, "RPBE": null}, "spread_in_decades": 0.1}, {"celsius": 1000, "log10_per_second": {"r²SCAN+rVV10": 10.4, "HSE06-D3(BJ)": 10.4, "rev-vdW-DF2": 10.3, "RPBE": null}, "spread_in_decades": 0.1}]}, {"of": "Backwards from the path's end over the saddle.", "rates": [{"celsius": 400, "log10_per_second": {"r²SCAN+rVV10": -2.5, "HSE06-D3(BJ)": -2.5, "rev-vdW-DF2": -1.5, "RPBE": -0.6}, "spread_in_decades": 1.0}, {"celsius": 600, "log10_per_second": {"r²SCAN+rVV10": 1.0, "HSE06-D3(BJ)": 1.0, "rev-vdW-DF2": 1.8, "RPBE": 2.4}, "spread_in_decades": 0.8}, {"celsius": 800, "log10_per_second": {"r²SCAN+rVV10": 3.2, "HSE06-D3(BJ)": 3.2, "rev-vdW-DF2": 3.8, "RPBE": 4.4}, "spread_in_decades": 0.6}, {"celsius": 1000, "log10_per_second": {"r²SCAN+rVV10": 4.7, "HSE06-D3(BJ)": 4.7, "rev-vdW-DF2": 5.2, "RPBE": 5.7}, "spread_in_decades": 0.5}]}]}, "notes": ["HSE06-D3(BJ)'s values are less sure, since the program warned of the surface before the step, the saddle, the path's end and the adsorbed complex (dispersion reference change)."], "states": {"about": "All of these are r²SCAN+rVV10's, unless a key names another method. An atom's number is its place in the cell, and a bonded neighbour is any atom within about 1.3 times the sum of the covalent radii, which at a saddle can be a mere contact. Energies count from the surface before the step, with any arriving gas far away. An imaginary wavenumber is from DFT's curvature along a direction that the optimiser's model gave, so its size is a lower limit. Stiff vibrations are the harmonic ones above 1300 cm⁻¹, of the atoms around the reacting bonds alone. Bader's charges are left out where their basins were doubtful, and on a slab with covalent bonds between like atoms, where their signs can mislead. Löwdin's are on another scale, and are too positive by the electrons that their orbitals miss, as their mean shows. A slab's gap and edges are those of the whole thin slab at its k-points, surface states and underside included, so they aren't the material's own. Those points omit Γ, so they can overstate even the slab's gap, and serve only to compare states. Where a molecule has no bound empty level, its LUMO is a state of its box. The dipole is the whole cell's, and is positive where its positive end is on top.", "in_order": [{"state": "the surface before the step", "is": "a minimum", "bonded_neighbours_Å": {"Si3": "Si4 2.31, Si27 2.44, Si31 2.46", "Si4": "Si3 2.31, Si28 2.35, Si32 2.43, Si59 2.86"}, "loewdin_charges_e": {"Si3": -0.09, "Si4": 0.18, "mean of all atoms": 0.04}, "gap_eV": {"r²SCAN+rVV10": 0.39, "HSE06-D3(BJ)": 0.65}, "band_edges_from_the_vacuum_eV": {"r²SCAN+rVV10": {"highest_filled": -5.05, "lowest_empty": -4.66}, "HSE06-D3(BJ)": {"highest_filled": -5.15, "lowest_empty": -4.49}}, "dipole_e_Å": -0.39}, {"state": "the arriving gas", "is": "a molecule of Si₂H₆", "lengths_Å": {"Si270–H271": 1.48}, "stiff_vibrations_per_cm": [2209, 2214, 2215, 2216, 2224, 2225], "bonded_neighbours_Å": {"Si270": "H273 1.48, H272 1.48, H271 1.48, Si269 2.34", "H271": "Si270 1.48"}, "loewdin_charges_e": {"Si270": 0.4, "H271": -0.07, "mean of all atoms": 0.05}, "homo_lumo_gap_eV": {"r²SCAN+rVV10": 7.19, "HSE06-D3(BJ)": 7.45}}, {"state": "the adsorbed complex", "is": "a minimum off the path, the lowest that was found with the gas whole, which may lie at another site", "energy_eV": -0.63, "lengths_Å": {"Si270–H271": 1.57, "H271–Si23": 1.75, "Si270–Si23": 3.16}, "stiff_vibrations_per_cm": [1792, 2204, 2221, 2222, 2250, 2254], "bonded_neighbours_Å": {"Si23": "H271 1.75, Si55 2.38, Si54 2.38, Si27 2.49", "Si270": "H273 1.48, H272 1.48, H271 1.57, Si269 2.34", "H271": "Si270 1.57, Si23 1.75"}, "loewdin_charges_e": {"Si23": 0.23, "Si270": 0.49, "H271": -0.09, "mean of all atoms": 0.04}, "gap_eV": {"r²SCAN+rVV10": 0.38, "HSE06-D3(BJ)": 0.66}, "dipole_e_Å": 0.0, "other_bonds_since_the_reactants": "Si23–H271 formed"}, {"state": "the path's start", "is": "a minimum", "energy_eV": -0.38, "lengths_Å": {"Si270–Si3": 3.47, "H271–Si4": 1.78, "Si270–H271": 1.57}}, {"state": "the saddle", "is": "a saddle", "energy_eV": -0.29, "lengths_Å": {"Si270–Si3": 2.91, "H271–Si4": 1.62, "Si270–H271": 1.69}, "angles_deg": {"H271–Si270–Si3": 78, "Si270–H271–Si4": 119}, "imaginary_wavenumber_per_cm": 106, "stiff_vibrations_per_cm": [1657, 2109, 2174, 2217, 2226, 2232], "bonded_neighbours_Å": {"Si3": "Si4 2.39, Si27 2.45, Si31 2.47, Si270 2.91", "Si4": "H271 1.62, Si3 2.39, Si28 2.41, Si32 2.47, Si270 2.86", "Si270": "H273 1.48, H272 1.50, H271 1.69, Si269 2.33, Si4 2.86, Si3 2.91", "H271": "Si4 1.62, Si270 1.69"}, "loewdin_charges_e": {"Si3": -0.16, "Si4": 0.23, "Si270": 0.47, "H271": -0.05, "mean of all atoms": 0.04}, "gap_eV": {"r²SCAN+rVV10": 0.4, "HSE06-D3(BJ)": 0.68}, "dipole_e_Å": -0.1}, {"state": "the path's end", "is": "a minimum", "energy_eV": -2.34, "lengths_Å": {"Si270–Si3": 2.34, "H271–Si4": 1.49, "Si270–H271": 3.71}, "stiff_vibrations_per_cm": [2144, 2154, 2186, 2194, 2200, 2217], "bonded_neighbours_Å": {"Si3": "Si270 2.34, Si4 2.42, Si27 2.43, Si31 2.46", "Si4": "H271 1.49, Si3 2.42, Si28 2.42, Si32 2.44", "Si270": "H273 1.49, H272 1.49, Si269 2.34, Si3 2.34", "H271": "Si4 1.49"}, "loewdin_charges_e": {"Si3": 0.03, "Si4": 0.17, "Si270": 0.27, "H271": -0.04, "mean of all atoms": 0.04}, "gap_eV": {"r²SCAN+rVV10": 0.39, "HSE06-D3(BJ)": 0.67}, "dipole_e_Å": -0.21}]}, "structures": {"about": "Positions in Å of the reacting groups and the atoms that hold them, with the vacuum along +z. The slab is periodic in its plane, so two bonded atoms may be printed a cell apart. The minima and saddles are r²SCAN+rVV10's.", "the path's start": "Si3 8.30 14.99 15.14; Si4 10.63 15.00 14.60; Si27 7.74 13.18 13.56; Si28 11.46 13.00 13.59; Si31 7.79 17.03 13.84; Si32 11.41 17.19 13.79; Si269 9.16 16.20 18.40; Si270 10.76 14.69 17.58; H271 11.34 15.21 16.21; H272 12.03 14.65 18.35; H273 10.29 13.31 17.32; H274 9.72 16.79 19.65; H275 8.93 17.29 17.42; H276 7.91 15.48 18.71", "the saddle": "Si3 8.32 14.99 15.07; Si4 10.68 14.99 14.66; Si27 7.74 13.15 13.55; Si28 11.45 12.98 13.58; Si31 7.79 17.06 13.83; Si32 11.42 17.18 13.79; Si269 8.37 16.25 18.23; Si270 10.02 14.81 17.43; H271 11.14 15.11 16.21; H272 11.26 14.91 18.27; H273 9.69 13.37 17.37; H274 8.69 16.75 19.60; H275 8.22 17.42 17.33; H276 7.12 15.45 18.26", "the path's end": "Si3 8.40 15.03 14.93; Si4 10.82 14.97 14.90; Si27 7.74 13.15 13.53; Si28 11.45 13.04 13.59; Si31 7.80 17.14 13.81; Si32 11.43 17.07 13.82; Si269 5.47 15.83 17.30; Si270 7.68 15.10 17.16; H271 11.30 15.01 16.32; H272 8.54 16.07 17.90; H273 7.84 13.76 17.80; H274 5.00 15.96 18.70; H275 5.36 17.15 16.62; H276 4.57 14.88 16.58"}, "notes_on_the_results": {"doubts": ["Each slab's structure was made without spin, and wasn't made again where a single point found a lower state, to keep the steps buckled. ", "The single point of the path's start has a force of 0.13 eV/Å, where the run that made its structure had 0.03. That run had no spin, and the single point has moments."]}, "run_times": ["relaxations with the learned potential PET-MAD and D3(BJ) (268 atoms): 100 s on 8 vCPUs (AMD EPYC).", "r²SCAN+rVV10 relaxation in our DFT code, with the learned potential PET-MAD choosing the steps, 6 runs (268 to 276 atoms): 184 to 571 s each on 16 vCPUs (AMD EPYC).", "a run of our DFT code that needed more memory, 11 runs (268 to 276 atoms): 148 to 428 s each on 16 vCPUs (AMD EPYC, Intel Xeon).", "r²SCAN+rVV10 single point in our DFT code, with a search for lower electronic states, 9 runs (268 to 276 atoms): 378 to 1,590 s each on 32 vCPUs (AMD EPYC).", "search for the step's paths with the learned potential PET-MAD and D3(BJ), 2 runs (276 to 302 atoms): 3,276 to 8,120 s each on 16 vCPUs (AMD EPYC, Intel Xeon).", "r²SCAN+rVV10 relaxation of a molecule in our DFT code, with the learned potential PET-MAD choosing the steps (8 atoms): 16 s on 8 vCPUs (AMD EPYC).", "r²SCAN+rVV10 single point of a molecule in our DFT code, with a search for lower electronic states (8 atoms): 25 s on 8 vCPUs (AMD EPYC).", "r²SCAN+rVV10 search for saddles and their ends in our DFT code, with the learned potential PET-MAD choosing the steps (276 atoms): 3,446 s on 16 vCPUs (AMD EPYC).", "rev-vdW-DF2 single point of a molecule in our DFT code, with a search for lower electronic states (8 atoms): 11 s on 8 vCPUs (AMD EPYC).", "RPBE single point of a molecule in our DFT code, with a search for lower electronic states (8 atoms): 6 s on 8 vCPUs (AMD EPYC).", "HSE06-D3(BJ) single point of a molecule in our DFT code, with a search for lower electronic states (8 atoms): 13 s on 8 vCPUs (AMD EPYC).", "rev-vdW-DF2 single point in our DFT code, with a search for lower electronic states (268 atoms): 304 s on 32 vCPUs (AMD EPYC).", "RPBE single point in our DFT code, with a search for lower electronic states (268 atoms): 730 s on 16 vCPUs (AMD EPYC).", "HSE06-D3(BJ) single point in our DFT code, with a search for lower electronic states (268 atoms): 69 s on one H200.", "rev-vdW-DF2 single points on 3 structures in our DFT code, with a search for lower electronic states (276 atoms): 1,059 s on 32 vCPUs (AMD EPYC).", "RPBE single points on 3 structures in our DFT code, with a search for lower electronic states (276 atoms): 1,723 s on 16 vCPUs (AMD EPYC).", "HSE06-D3(BJ) single points on 3 structures in our DFT code, with a search for lower electronic states (276 atoms): 201 s on one H200.", "r²SCAN+rVV10 force constants by finite differences in our DFT code, 4 runs (268 to 276 atoms): 1,873 to 4,540 s each on 16 vCPUs (AMD EPYC).", "r²SCAN+rVV10 force constants by finite differences in our DFT code (8 atoms): 80 s on 8 vCPUs (AMD EPYC)."]}